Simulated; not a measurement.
{"material": "amorphous Ti₈₈Mg₁₂ oxide", "nominal_atomic_percent": {"Mg": 4.17, "O": 65.28, "Ti": 30.56}, "how_its_cells_were_made": "The learned potential PET-MAD-S 1.6 cooled 6 melts of about 99 atoms (starting temperature 2900 to 3300 K) at 64 to 72 K/ps, with its pressure corrected to DFT's, to 45% of their starting temperature, and then to 300 K in a few ps. VASP, in r²SCAN+rVV10 without spin, then relaxed each glass's atoms and volume at 0 K. Springs kept the hot anions from pairing. So fast a quench leaves more disorder than a real glass has, and the composition may really crystallise or unmix.", "cells": 6, "density": {"method": "The volume that VASP's r²SCAN+rVV10 gave after the learned potential's quench.", "known_error": "It was 4% from the measured density (root mean square) in 45 oxide glasses and dense films.", "g_per_cm3": 3.86}, "thermal_conductivity": {"method": "Calculated by the harmonic theory of Allen and Feldman, in r²SCAN+rVV10 without spin, by our plane-wave PAW DFT code. That relaxed each cell's atoms again at its volume, to 0.003 eV/Å, and found its force constants by perturbation theory, at 500 eV and Γ. They were interpolated to 4×4×4 wavevectors, with the long-ranged forces of the Born charges. A mode's diffusivity sums its couplings to the others by the heat flux, and we gave that sum's delta function a Gaussian's standard deviation of 1.2 to 1.3 meV, which is four spacings of the lower half of the modes. The modes have Bose–Einstein statistics, and the structure is frozen at every temperature. Anharmonicity, the long free paths of sound waves, any electrons' heat and a film's interfaces are left out.", "known_error": "It usually reads low, and it failed its check on films. For about 55 bulk oxide glasses at room temperature, it gave a median 0.8 of the measured value, and 0.65 to 1.1 for eight in ten. About a quarter of those were measured as diffusivities, which we multiplied by our own heat capacities. For 19 oxide and nitride films the median was 0.8 too, but that range was 0.5 to 1.6, and it predicted the changes between one laboratory's films no better than assuming none. In–Zn and In–Ga–Zn oxides read 0.45 to 0.75, and no oxide of Hf or Zr could be checked. Other temperatures are nearly unchecked, and the cold values can be much lower still, as Si₃N₄'s was at 100 K.", "numerical_tests": "In tests on three to fourteen oxide cells each, other k-points, a higher cutoff or HSE06 moved the value at 300 K by under 2%. Twice the atoms moved Al₂O₃'s by 2%, and SiO₂'s by −1 ± 8%. VASP's force constants, with our own sum, agreed within 3% in two cells.", "cautions": ["Some of these results are doubtful; see the notes after them."], "at_300_k_w_per_m_k": 1.28, "its_standard_error_over_the_cells": 0.03, "by_cell_at_300_k_w_per_m_k": {"1": 1.32, "2": 1.17, "3": 1.27, "4": 1.23, "5": 1.31, "6": 1.36}, "thermal_diffusivity_at_300_k_mm2_per_s": 0.476, "by_temperature_w_per_m_k": {"100 K": 0.568, "150 K": 0.842, "200 K": 1.04, "250 K": 1.18, "300 K": 1.28, "400 K": 1.4, "500 K": 1.47, "600 K": 1.51}, "notes_on_the_results": {"cautions": ["In cells 5 and 6, some interpolated modes away from Γ are imaginary, and are left out.", "In cells 5 and 6, halving or doubling the Gaussian changes the value at 100 K by 10 to 17%."]}}, "minimum_thermal_conductivity": {"method": "Cahill and Pohl's formula, for comparison, with the speeds of sound from Voigt's averages of VASP's r²SCAN+rVV10 elastic constants. For those a learned potential proposed how the ions follow a strain.", "known_error": "For about 75 oxides and nitrides, the value at 300 K was a median 1.0 times the measured one, and 0.7 to 1.6 for eight in ten. Such cells' Young's moduli average about a fifth under the measured ones, so the speeds are probably a tenth low.", "longitudinal_and_transverse_speeds_km_per_s": [6.56, 3.42], "at_300_k_w_per_m_k": 1.2, "at_high_temperature_w_per_m_k": 1.5}, "thermodynamics": {"method": "Our harmonic sums over the same r²SCAN+rVV10 modes of our DFT code, at constant volume.", "known_error": "They weren't checked against measurements. They leave out anharmonicity, expansion, the glass transition and the configurational entropy.", "heat_capacity_j_per_g_k": {"100 K": 0.242, "150 K": 0.401, "200 K": 0.528, "250 K": 0.624, "300 K": 0.695, "400 K": 0.787, "500 K": 0.839, "600 K": 0.871}, "vibrational_entropy_at_300_k_j_per_k_and_mole_of_atoms": 16.9, "zero_point_energy_mev_per_atom": 74.6}, "vibrations": {"method": "Our sums over the same harmonic r²SCAN+rVV10 modes and Allen–Feldman diffusivities of our DFT code, with the cells pooled. A participation ratio is 1 where all atoms share a mode's energy equally.", "known_error": "They weren't checked against measurements. In four cells of various glasses, VASP's wavenumbers agreed within about 5 cm⁻¹ (root mean square). So small a cell describes the lowest band poorly, and overstates a localised mode's participation ratio.", "columns": ["per cent of the modes", "their mean diffusivity in mm²/s", "per cent of the conductivity at 300 K", "their mean participation ratio at Γ", "per cent of the infrared intensity at Γ, by the Born charges of every cell"], "by_wavenumber_per_cm": {"0 to 50": [0.8, 1.731, 3.9, 0.2, 0.1], "50 to 100": [3.6, 0.851, 8.6, 0.38, 0.5], "100 to 150": [6.7, 0.634, 11.9, 0.44, 1.7], "150 to 200": [8.5, 0.555, 12.8, 0.45, 3.1], "200 to 250": [9.0, 0.521, 12.3, 0.48, 6.3], "250 to 300": [9.0, 0.494, 11.1, 0.48, 8.8], "300 to 350": [8.3, 0.46, 9.1, 0.49, 11.1], "350 to 400": [8.3, 0.411, 7.6, 0.49, 10.6], "400 to 450": [7.7, 0.361, 5.7, 0.45, 10.8], "450 to 500": [7.6, 0.337, 4.9, 0.44, 10.1], "500 to 550": [6.5, 0.314, 3.6, 0.39, 10.5], "550 to 600": [5.6, 0.291, 2.6, 0.36, 8.8], "600 to 650": [4.4, 0.276, 1.8, 0.34, 6.7], "650 to 700": [3.2, 0.247, 1.0, 0.29, 3.2], "700 to 750": [2.5, 0.282, 0.8, 0.31, 1.7], "750 to 800": [2.6, 0.341, 0.9, 0.29, 1.8], "800 to 850": [2.8, 0.317, 0.8, 0.24, 1.6], "850 to 900": [1.8, 0.286, 0.4, 0.16, 1.3], "900 to 950": [0.9, 0.209, 0.1, 0.09, 0.7], "950 to 1000": [0.3, 0.127, 0.0, 0.04, 0.4]}}, "dielectric_response": {"method": "Perturbation theory in r²SCAN+rVV10 by our DFT code, on a shifted 2×2×2 mesh, with the ions' part from the harmonic modes at Γ. One soft mode can dominate that part in a cell, so these are medians over every cell.", "known_error": "These weren't themselves checked against measurements. In 356 oxide cells both constants were a median 2% above those of a method in VASP, whose static constant erred by about 25% against measured oxides. That one was 1.6 to 1.8 times too high for five of nine films with much La or Zr, and only 0.4 to 0.6 of the four highest measured constants, those of Nb₂O₅, SrTa₂O₆, LaLuO₃ and a bismuth borate.", "electronic_dielectric_constant": 5.41, "static_dielectric_constant": 29.0, "mean_born_charges_e": {"Mg": 2.37, "O": -2.6, "Ti": 5.24}}, "run_times": ["r²SCAN+rVV10 relaxation, perturbation theory with a field and Allen–Feldman sums in our DFT code, 6 runs (98 to 101 atoms): 347 to 516 s each on 16 vCPUs (AMD EPYC)."]}